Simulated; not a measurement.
{"formula": "La3In5O12", "space_group": "Ia-3d", "property": "lattice thermal conductivity", "of": {"temperature_K": 300}, "method": {"name": "the phonons' Boltzmann equation with three-phonon, four-phonon and isotope scattering, and wave-like tunnelling between branches, on forces from r²SCAN", "program": "The DFT code, phono3py 4.13 and FourPhonon 1.3, with our own scripts for the force constants and the isotopes' scattering", "known_error": "In our test of r²SCAN near 300 K on 44 crystals that are bonded in three dimensions, it lay typically 13% above single crystals' measured values and 50% above polycrystals', and one in ten was off by a factor of 2. Our tests used an earlier version of our scripts."}, "notes": ["The crystal is taken as perfectly ordered, and any mixing of its elements on one kind of site, as in a solid solution, would usually lower the conductivity, and greatly if their masses differ widely.", "The conductivity is a mean over directions, for the perfect lattice as it is at 0 K, whether or not that survives to this temperature.", "The force constants were fitted to the forces in 18 randomly displaced supercells, with Born charges found by perturbation theory with r²SCAN.", "The strongest bonds set the cubic forces' share, which says little of a loosely held atom.", "The carriers' medians are weighted by the heat that each mode carries, and that of the free path needn't be the product of the other two. These medians follow whichever modes still carry the heat, so more scattering can raise them.", "Branches are counted from the lowest at each wavevector.", "The phonons' mesh has 125 wavevectors, and a listed mode's share of the heat is that of all its equivalent wavevectors together. The modes nearest Γ also stand for the longer waves that the mesh misses, so their shares, and those of the lowest frequencies, depend on the mesh.", "Tunnelling between branches is in the conductivity, and is left out of the shares of the heat and of the medians.", "An element's sites are numbered in the order in which the structure lists them.", "Wavevectors q are in the reciprocal axes of the conventional cell.", "The remaining notes are on the crystal's structure and ground state.", "The gap in r²SCAN is typically 20 to 30% too narrow, by our tests."], "values": {"conductivity_W_per_m_K": 4.6, "isotopically_pure_conductivity_W_per_m_K": 4.6, "conductivity_in_100_nm_grains_W_per_m_K": 2.6, "frequency_below_which_heat_is_carried_in_100_nm_grains_cm-1": {"50%": 50, "90%": 151}, "percent_of_heat_by_the_lowest_three_branches_in_100_nm_grains": 56, "lattice_thermal_diffusivity_mm2_per_s": 2.0, "isochoric_heat_capacity_MJ_per_m3_K": 2.28, "heat_carriers": {"median_free_path_nm": 100, "median_speed_km_per_s": 2.7, "median_lifetime_ps": 36, "percent_of_heat_capacity_that_carries_half_the_heat": 0.29}, "frequency_below_which_heat_is_carried_cm-1": {"50%": 38, "90%": 92}, "percent_of_heat_by_frequency_cm-1": {"0 to 20": 14, "20 to 40": 50, "40 to 60": 15, "60 to 80": 9, "80 to 100": 3, "100 to 120": 2, "120 to 140": 2, "140 to 160": 2, "over 160": 4}, "percent_of_heat_by_branch": {"1": 31, "2": 25, "3": 21, "4": 2, "5": 3, "6": 1, "7 to 240": 17}, "modes_that_carry_the_most_heat": [{"branch": 3, "at": "q = (1/5, 1/5, 0)", "equivalent_wavevectors": 12, "frequency_cm-1": 39, "speed_km_per_s": 5.4, "lifetime_ps": 38, "percent_of_heat": 17.0}, {"branch": 1, "at": "q = (1/5, 1/5, 0)", "equivalent_wavevectors": 12, "frequency_cm-1": 20, "speed_km_per_s": 2.8, "lifetime_ps": 120, "percent_of_heat": 13.9}, {"branch": 2, "at": "q = (1/5, 1/5, 0)", "equivalent_wavevectors": 12, "frequency_cm-1": 20, "speed_km_per_s": 2.8, "lifetime_ps": 86, "percent_of_heat": 10.7}, {"branch": 1, "at": "q = (2/5, 1/5, 1/5)", "equivalent_wavevectors": 24, "frequency_cm-1": 34, "speed_km_per_s": 2.6, "lifetime_ps": 42, "percent_of_heat": 6.6}, {"branch": 2, "at": "q = (2/5, 1/5, 1/5)", "equivalent_wavevectors": 24, "frequency_cm-1": 34, "speed_km_per_s": 2.7, "lifetime_ps": 33, "percent_of_heat": 5.5}, {"branch": 1, "at": "q = (2/5, 0, 0)", "equivalent_wavevectors": 6, "frequency_cm-1": 28, "speed_km_per_s": 2.6, "lifetime_ps": 70, "percent_of_heat": 3.1}, {"branch": 2, "at": "q = (2/5, 0, 0)", "equivalent_wavevectors": 6, "frequency_cm-1": 28, "speed_km_per_s": 2.6, "lifetime_ps": 70, "percent_of_heat": 3.1}, {"branch": 1, "at": "q = (3/5, 1/5, 0)", "equivalent_wavevectors": 24, "frequency_cm-1": 42, "speed_km_per_s": 2.3, "lifetime_ps": 29, "percent_of_heat": 3.1}], "heat_capacity_weighted_anharmonic_linewidth_percent_of_frequency": 2.5, "cubic_forces_at_classical_thermal_displacements_percent_of_harmonic": 17, "four_phonon_percent_of_heat_carrying_phonons_scattering": 3, "tunnelling_percent_of_conductivity": 17}, "structure": {"cell": {"a": 13.368}, "sites": [["La", "24c", 0.125, 0, 0.25], ["In", "16a", 0, 0, 0], ["In", "24d", 0.375, 0, 0.25], ["O", "96h", 0.0242, 0.0587, 0.6503]], "relaxed_in": "r²SCAN", "starting_structure": "a calculated one from the Alexandria database"}, "ground_state": {"method": "r²SCAN", "program": "dft", "energy_above_hull_meV_per_atom": 46, "magnetic_order": "none"}, "notes_on_the_results": {"notes": ["The isotopes' scattering is by Tamura's formula, with each atom's density of modes from our own sum over 4,166 wavevectors, in place of phono3py's widths.", "The conductivity may not be converged, since the mesh of phonons has only 125 wavevectors.", "The conductivity would be 3% higher without four-phonon scattering, and unchanged in the relaxation-time approximation.", "Our own correction for the longest sound waves, which phono3py's mesh samples poorly, gives 18% of the conductivity.", "The grains' walls are taken to scatter every phonon. The conductivity in grains includes 0.76 W/(m K) of tunnelling, which was calculated again with the walls' scattering added to the modes' widths.", "Tunnelling isn't calculated again for the mean values without four-phonon scattering and with one isotope of each element, but is held at 0.76 W/(m K).", "By the fitted force constants, the lowest optical mode at Γ is 68 cm⁻¹, with 81% of its kinetic energy on In (51% on In2 and 30% on In1) and 11% on O; and the lowest mode of the waves that double the cell, at N, is 46 cm⁻¹, moving the atoms mostly across the wavevector, with 56% of its kinetic energy on In (35% on In2 and 21% on In1), 31% on La and 14% on O. A mode can be low because its atoms are heavy, so these shares needn't show which atom is held most loosely.", "A separate calculation of its harmonic spectrum, by frozen waves, found no imaginary mode at its own wavevectors."]}, "run_times": {"this_property": ["Drawing of randomly displaced supercells: 7 s on 4 vCPUs (AMD EPYC).", "r²SCAN single point, 22 runs: from 39 s (240 atoms, 2 k-points) to 3.1 min (400 atoms, 2 k-points) on 16 vCPUs, summing to 32 min.", "r²SCAN DFPT permittivity and Born charges with their ground state (80 atoms, 3×3×3 k-mesh, further k-points of its own for the field's response): 92 s on 16 vCPUs (Intel Xeon).", "phono3py and FourPhonon, phonon Boltzmann transport with three-phonon scattering and randomly sampled four-phonon processes, after a fit of force constants to given forces (80 atoms, 125 three-phonon q-points): 11 min on 60 vCPUs (AMD EPYC).", "Together these used 20 vCPU-hours."]}}